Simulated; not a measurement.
{"formula": "Mg3Zr2TaN6", "space_group": "C2/m", "property": "relaxed structure and formation energy", "method": {"name": "r²SCAN", "program": "dft", "known_error": "On compounds other than oxides and halides in our tests, it missed measured formation enthalpies by 0.06 eV per atom and volumes by 1.6% on average. Its competing phases and elements may have used any of our builds. Put on one zero, their energies agreed within 0.13 meV per atom in nine of ten, but about one magnetic run in fifty ended in another state."}, "notes": ["A learned potential took the relaxation's first steps, and DFT finished it. No distortion of lower symmetry was looked for, except any that an order of spins or orbitals brings, so the crystal may be unstable against one.", "The values with spin–orbit coupling rest on a further run, with no atom moved. All the others leave it out.", "The hull is built from a list of measured and predicted phases of these elements, in the same method. Most of those were relaxed by a learned potential and then loosely by DFT, which in a few left the potential's cell as it was.", "In our tests the cohesive energies of 22 transition metals missed by 0.4 eV per atom on average, and a compound carries its elements' errors in proportion.", "The states at the Fermi level are averaged over about 0.1 eV.", "A label such as Mg1 counts that element's sites, in the structure's order.", "The formation energy is relative to hcp Mg, ω-Zr (lower in r²SCAN than its usual form), bcc Ta and N₂ molecules.", "Our list of phases has no other structure of this formula, so none was compared."], "values": {"formation_energy_eV_per_atom": -1.484, "energy_above_hull_meV_per_atom": 50, "cohesive_energy_eV_per_atom": 5.92, "band_gap_eV": 0.0, "states_at_fermi_level_per_eV_per_atom": 0.17, "unenhanced_sommerfeld_coefficient_mJ_per_K2_per_mol_of_atoms": 0.39, "density_g_per_cm3": 6.51, "volume_Å3_per_atom": 11.07, "magnetic_order": "none", "formation_energy_with_spin_orbit_eV_per_atom": -1.482, "band_gap_with_spin_orbit_eV": 0.0, "states_at_fermi_level_with_spin_orbit_per_eV_per_atom": 0.17, "dimensions_of_bonding": 3, "is_polar": false, "nearest_neighbours_Å": {"Ta–N": 2.14, "Mg–N": 2.21, "Zr–N": 2.21}, "neighbours": {"Mg1 and Mg2": "6 N at 2.21 to 2.34 Å [MgN₆ octahedron, angles 87 to 93°]", "Zr": "6 N (2 at 2.21, 1 at 2.22 and 3 at 2.23 Å), 6 Mg (2 at 3.14 and 4 at 3.15 Å), 2 Ta at 3.15 Å and 4 Zr (2 at 3.15 and 2 at 3.17 Å) [ZrN₆ octahedron, angles 86 to 93°]", "Ta": "6 N (2 at 2.14 and 4 at 2.17 Å), 6 Mg (4 at 3.14 and 2 at 3.15 Å), 4 Zr at 3.15 Å and 2 Ta at 3.15 Å [TaN₆ octahedron, angles 87 to 93°]", "N1": "1 Ta at 2.14 Å, 2 Zr at 2.23 Å and 3 Mg (2 at 2.23 and 1 at 2.34 Å)", "N2": "3 Zr (2 at 2.21 and 1 at 2.23 Å) and 3 Mg at 2.24 Å", "N3": "2 Ta at 2.17 Å, 3 Mg (1 at 2.21 and 2 at 2.29 Å) and 1 Zr at 2.22 Å"}, "shortest_distances_of_other_pairs_Å": {"Mg–Mg": 3.15}, "lowest_mixture_of_other_formulas": [{"formula": "Mg2TaN3", "space_group": "C2/m", "share_of_atoms": 0.5, "formation_energy_eV_per_atom": -1.323, "structure_is_by_analogy": true}, {"formula": "MgZr3N4", "space_group": "Pm-3m", "share_of_atoms": 0.333, "formation_energy_eV_per_atom": -1.813, "structure_is_from": "our own calculations"}, {"formula": "MgZrN2", "space_group": "I4_1/amd", "share_of_atoms": 0.167, "formation_energy_eV_per_atom": -1.609, "structure_is_from": "the Materials Project"}], "energy_above_that_mixture_meV_per_atom": 50}, "structure": {"cell": {"a": 13.717, "b": 3.153, "c": 6.302, "beta": 102.92}, "sites": [["Mg", "2a", 0, 0, 0], ["Mg", "4i", 0.3344, 0, 0.668], ["Zr", "4i", 0.3338, 0, 0.1676], ["Ta", "2c", 0, 0, 0.5], ["N", "4i", 0.1598, 0, 0.5796], ["N", "4i", 0.1673, 0, 0.0796], ["N", "4i", 0.5, 0, 0.7359]], "relaxed_in": "r²SCAN", "before_relaxation": {"source": "a calculated one from the Alexandria database", "space_group": "C2/m", "cell": {"a": 13.813, "b": 3.174, "c": 6.349, "beta": 103.04}, "sites": [["Mg", "2a", 0, 0, 0], ["Mg", "4i", 0.3341, 0, 0.6678], ["Zr", "4i", 0.3337, 0, 0.1676], ["Ta", "2c", 0, 0, 0.5], ["N", "4i", 0.1599, 0, 0.5788], ["N", "4i", 0.1668, 0, 0.0805], ["N", "4i", 0.4996, 0, 0.7347]]}}, "notes_on_the_results": {"notes": ["Through its 6 N, Mg1 shares edges with 6 Mg, 4 Zr and 2 Ta, and corners with 2 Zr and 4 Ta. Through its 6 N, Mg2 shares edges with 6 Mg, 4 Zr and 2 Ta, and corners with 5 Zr and 1 Ta. Through its 6 N, Zr shares edges with 6 Mg, 4 Zr and 2 Ta, and corners with 6 Mg. Through its 6 N, Ta shares edges with 6 Mg, 4 Zr and 2 Ta, and corners with 6 Mg.", "No lower state came from starting with parallel spins.", "Its Fermi level lies about 1.1 eV above a gap of about 1.0 eV, with 1 electron between them for every 12 atoms."]}, "run_times": {"relaxation_and_ground_state": ["The learned potential PET-MAD, first guess at the structure, which DFT may not use (12 atoms): 9 s on 4 vCPUs (AMD EPYC).", "r²SCAN single point, 2 runs (12 atoms): 12 s (270 k-points, light settings) and 14 s (80 k-points, spin-polarised) on 4 vCPUs (AMD EPYC).", "r²SCAN single point, 3 runs (12 atoms): from 8 s (270 k-points, spin-polarised, light settings) to 10 s (756 k-points) on 16 vCPUs (AMD EPYC), summing to 26 s.", "r²SCAN relaxation, 2 runs (12 atoms): 11 s (288 k-points, 5 steps) and 16 s (756 k-points, 4 steps) on 16 vCPUs (AMD EPYC).", "r²SCAN single point with band energies (12 atoms, 405 k-points, bands at 477 k-points): 13 s on 16 vCPUs (AMD EPYC).", "r²SCAN single point with density of states (12 atoms, 162 k-points, 1,296-point k-mesh for the density of states): 7 s on 16 vCPUs (AMD EPYC).", "r²SCAN+SOC single point with density of states (12 atoms, 162 k-points, 1,296-point k-mesh for the density of states): 46 s on 16 vCPUs (AMD EPYC).", "Together these used 34 vCPU-minutes."]}}